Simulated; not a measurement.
{"formula": "Ga2GeO5", "space_group": "Cmcm", "property": "point defect", "of": {"defect": "interstitial H"}, "method": {"name": "r²SCAN supercell at one k-point, searched from several starting structures in PBEsol, corrected for its size, and set against HSE06's band edges", "program": "VASP 6.6.1, with our DFT code for the band edges and the permittivity, and pydefect 0.10.1 for the correction", "known_error": "Hydrogen's levels were 0.07 eV from measured ones on average in eight semiconductors, though in wide gaps it came out deep where a shallow state is also seen; formation energies were 0.5 eV off for Schottky and Frenkel pairs, nearly all in halides, and a like calculation of neutral oxygen vacancies was 0.8 eV off."}, "notes": ["Charges from +1 to −1 were calculated, in a supercell of 80 atoms whose images lie 9.6 Å apart. There, at one mean-value k-point, away from Γ, VASP relaxed eleven defect structures with PBEsol, and then, with r²SCAN, the best at each charge that the defect held. A relaxation stops, often at its first step in the second functional, once it is predicted to gain under 4 meV more in the first or 8 meV in the second, and that gain is counted. One that runs out of steps may have up to 50 meV left. The size correction (after Kumagai and Oba) uses a static permittivity of 10 to 36 by axis.", "Only its likeliest places were calculated, so a lower one may have been missed. Only the nearest neighbours are listed, so longer bonds may be left out. HSE06 often makes so wide a gap too narrow, by a few tenths of an eV or, in the widest, by over 2 eV, so levels may lie further from one edge or both than is given, and one just inside the true gap may be missed. The edges' error also passes into the formation energies of charged states, and of those with a shallow or localised carrier.", "The remaining notes are on the crystal's structure and ground state.", "The gap in r²SCAN is typically 20 to 30% too narrow, by our tests."], "values": {"host_band_gap_eV": 4.55, "stable_charges": [1, -1], "transition_levels": [{"charges": "+1/-1", "above_valence_band_eV": 4.34, "below_conduction_band_eV": 0.21}], "formation_energy_with_fermi_level_at_valence_band_top_eV": {"+1": -2.32, "-1": 6.36}, "formation_energy_with_fermi_level_in_mid_gap_eV": -0.05, "growth_for_these_energies": {"favours_the_defect": "most", "chemical_potentials_from_elements_at_0_K_eV": {"H": -0.71}, "in_equilibrium_with": ["H₂ gas at 1000 K and 1 bar"]}}, "structure": {"cell": {"a": 3.65, "b": 9.767, "c": 9.594}, "sites": [["Ga", "8f", 0, 0.133, 0.0678], ["Ge", "4c", 0, 0.8149, 0.25], ["O", "4c", 0, 0.2566, 0.25], ["O", "8f", 0, 0.0549, 0.6157], ["O", "8f", 0, 0.3112, 0.589]], "relaxed_in": "r²SCAN", "starting_structure": "a calculated one from the Alexandria database"}, "ground_state": {"method": "r²SCAN", "program": "our DFT code", "energy_above_hull_meV_per_atom": 56, "magnetic_order": "none"}, "notes_on_the_results": {"notes": ["Aligned by the mean electrostatic potential, HSE06's valence-band top lies 0.78 eV below r²SCAN's, and its conduction-band bottom 0.33 eV above r²SCAN's, whose gap is 3.44 eV with the supercell's settings. Unless it is said below, a deep level stays put while those edges move, so its depth changes by that edge's shift.", "The level (+1/−1) takes more than one electron at once (negative U), and there the charge 0 lies 0.19 eV higher by a hydrogen-like estimate.", "At a charge of +1, it has 1 O at 1.00 Å. At a charge of −1, it has 2 Ga at 1.63 Å, and one O atom has moved 0.9 Å away from it.", "H₂ is taken as no richer than at 1000 K and 1 bar, and all else is at 0 K. Steam and hydrogen's other gaseous compounds are counted only as solids at 0 K, so in a crystal that hydrogen reduces easily the true formation energy is higher. With the Fermi level less than 2.32 eV above the valence-band top its energy is below zero, so it would form until it had pushed the Fermi level back."]}, "run_times": {"this_property": ["Our DFT code, r²SCAN single point (16 atoms, 81 k-points): 7 s on 4 vCPUs (AMD EPYC).", "Our DFT code, HSE06 single point with band energies (16 atoms, 30 k-points, bands at 3 k-points): 43 s on 16 vCPUs (AMD EPYC).", "Our DFT code, r²SCAN single point with band energies (16 atoms, 108 k-points, bands at 4 k-points): 9 s on 4 vCPUs (AMD EPYC).", "Our DFT code, r²SCAN DFPT Γ-point phonons, permittivity and Born charges with their ground state (16 atoms, 81 k-points, further k-points of its own for the field's response): 37 s on 16 vCPUs (AMD EPYC).", "pydefect, finite-size charge corrections, 14 runs: 3 to 5 s each on 4 vCPUs (AMD EPYC), summing to 47 s.", "Its runs, timed or not, include those on the perfect crystal, and any on an element, but not those behind its hull of competing phases."]}}